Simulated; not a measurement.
{"formula": "(C4H8N10)Cl2·2H2O", "space_group": "P-1", "property": "spin–orbit splittings at the band edges", "method": {"name": "r²SCAN with spin–orbit coupling", "program": "dft", "known_error": "In our tests on 11 semiconductors with no atom heavier than tellurium, r²SCAN's split-off energies were typically 5% under the measured ones (in Carrier and Wei, arXiv:cond-mat/0403409), while its gaps are usually too narrow, and its spin splittings have had only one test against measurement (Sakano et al., arXiv:1205.3005)."}, "notes": ["The bands, and so the gap, were made self-consistent with spin–orbit coupling, with no atom moved.", "The crystal has an inversion, which with time reversal keeps every level twofold, so no band's spins are split.", "Coordinates of k are in the reciprocal axes of the conventional cell.", "The remaining notes are on the crystal's structure and ground state.", "In a crystal of molecules, the gap in r²SCAN+rVV10 was typically 35 to 45% narrower than by G₀W₀ in our tests."], "structure": {"cell": {"a": 5.118, "b": 7.293, "c": 8.325, "alpha": 108.86, "beta": 97.51, "gamma": 93.68}, "sites": [["C", "2i", 0.0184, 0.3233, 0.1395], ["C", "2i", 0.3216, 0.5633, 0.3098], ["H", "2i", 0.0332, 0.9114, 0.3181], ["H", "2i", 0.2016, 0.3057, 0.9209], ["H", "2i", 0.2403, 0.8885, 0.0434], ["H", "2i", 0.2702, 0.1018, 0.6801], ["H", "2i", 0.3107, 0.8252, 0.8316], ["H", "2i", 0.4225, 0.677, 0.4249], ["O", "2i", 0.1252, 0.1818, 0.707], ["N", "2i", 0.0511, 0.5596, 0.5714], ["N", "2i", 0.0923, 0.448, 0.3051], ["N", "2i", 0.1877, 0.8092, 0.915], ["N", "2i", 0.2004, 0.3685, 0.0532], ["N", "2i", 0.3874, 0.5173, 0.1585], ["Cl", "2i", 0.3981, 0.0706, 0.3018]], "relaxed_in": "r²SCAN+rVV10", "starting_structure": "a measured one from the Crystallography Open Database"}, "values": {"r²SCAN_gap_without_the_coupling_eV": 2.43, "r²SCAN_gap_with_the_coupling_eV": 2.43, "valence_top_at": "near k = (0.04, 0.25, −0.08)", "conduction_bottom_at": "zone-boundary point k = (0, 0.5, −0.5)", "valence_spin_splitting_meV": 0, "valence_spin_splitting_coefficient_α_eV_Å": 0, "conduction_spin_splitting_meV": 0, "conduction_spin_splitting_coefficient_α_eV_Å": 0}, "ground_state": {"method": "r²SCAN+rVV10", "program": "dft", "energy_above_hull_meV_per_atom": 252, "magnetic_order": "none"}, "notes_on_the_results": {"notes": ["Without the coupling, neither edge is a threefold level that lies clear of the other bands, so no split-off energy is given."]}, "run_times": {"this_property": ["r²SCAN single point, 2 runs (30 atoms): 5 s (45 k-points) and 11 s (140 k-points) on 16 vCPUs (AMD EPYC).", "r²SCAN single point with band energies, 2 runs (30 atoms, 45 k-points): 9 s (bands at 45 k-points) and 10 s (bands at 149 k-points) on 16 vCPUs (AMD EPYC).", "r²SCAN+SOC single point with band energies (30 atoms, 45 k-points, with a search for the band edges over many further k-points): 22 s on 16 vCPUs (AMD EPYC).", "Together these used 15 vCPU-minutes."]}}